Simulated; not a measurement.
{"formula": "NaYbGeO4", "space_group": "Pnma", "property": "magnetic ground state among collinear orders", "method": {"name": "r²SCAN", "program": "dft", "known_error": "On compounds of Ce, Yb and the actinides in our tests, it told rightly whether a magnet has a net moment or is an antiferromagnet in 29 of 41, and gave moments to 30 of 43 that have no magnetic order."}, "notes": ["The moments are spins alone, and a site's is that within a sphere whose radius is about 0.4 of its atom's shortest bond.", "The values with spin–orbit coupling rest on a further run, with no atom moved and the spins started along c. All the others leave it out.", "r²SCAN binds trivalent Yb too weakly, by about 0.6 eV for each Yb atom beyond its usual error, and divalent YbCl₂ by 0.4, in our tests against measurement. It also puts Yb's filled 4f levels too high, which narrows the gap of a compound of divalent Yb or closes it.", "Beside the open 4f shell of trivalent Ce, Eu or Yb, the gap in r²SCAN usually opens at the 4f levels, and was 4 to 8 times too narrow in our tests on five oxides.", "With spin–orbit coupling a gap in r²SCAN is usually too narrow, so it needn't be nearer the real one than the gap without."], "caution": "Some of these results are doubtful; see the notes after them.", "values": {"magnetic_order": "ferromagnetic", "kind_of_order_is_decided_in_this_method": false, "net_moment_μB_per_formula_unit": 1.0, "magnetisation_T": 0.12, "site_moments_μB": {"Yb": 0.95}, "with_spin_orbit": {"sizes_of_spin_moments_μB": {"Yb": 0.87}, "net_spin_moment_μB_per_formula_unit": 0.92}, "without_it_on_the_same_k_points": {"sizes_of_spin_moments_μB": {"Yb": 0.95}, "net_spin_moment_μB_per_formula_unit": 1.0}, "list_of_orders": [{"order": "parallel spins", "energy_meV_per_magnetic_atom": 0}, {"order": "spins opposed in half of the Yb–Yb pairs at 4.16 Å, none at 5.22 Å and half at 5.96 Å", "energy_meV_per_magnetic_atom": 0.0}, {"order": "spins opposed in half of the Yb–Yb pairs at 4.16 Å, all at 5.22 Å and none at 5.96 Å", "energy_meV_per_magnetic_atom": 0.1}, {"order": "spins opposed in half of the Yb–Yb pairs at 4.16 Å, all at 5.22 Å and half at 5.96 Å", "energy_meV_per_magnetic_atom": 0.1}, {"order": "spins opposed in all of the Yb–Yb pairs at 4.16 Å, none at 5.22 Å and all at 5.96 Å", "energy_meV_per_magnetic_atom": 0.3}]}, "structure": {"cell": {"a": 11.28, "b": 6.374, "c": 5.22}, "sites": [["Na", "4a", 0, 0, 0], ["Yb", "4c", 0.2233, 0.25, 0.4984], ["Ge", "4c", 0.4031, 0.25, 0.054], ["O", "4c", 0.0477, 0.25, 0.327], ["O", "4c", 0.3903, 0.25, 0.7242], ["O", "8d", 0.1736, 0.5404, 0.7095]], "relaxed_in": "r²SCAN", "starting_structure": "a calculated one from the Materials Project"}, "ground_state": {"method": "r²SCAN", "program": "dft", "energy_above_hull_meV_per_atom": 0}, "notes_on_the_results": {"notes": ["By their coarse meshes of k-points, the list's energies can be several meV off.", "The lowest orders that were compared lie within 1 meV per magnetic atom of each other, so in this method the crystal would order only below about 10 K, if at all, unless other pairs of spins couple more strongly.", "The magnetic order is undecided, since the lowest states are too close to rank with confidence. One of them has opposed spins and no net moment, and the values are for another.", "This is the lowest state found from 16 collinear starts. The list's distances and energies, per Yb, are from rougher runs with fewer k-points, on the structure relaxed from parallel spins. In the rougher runs, an opposed order at +0.3 meV per Yb has a gap in r²SCAN that is 0.15 eV wider than parallel spins'. The list leaves out further states, from +0.2 up.", "The ground state's band edges weren't searched for again with spin–orbit coupling, so its gap with that may be too wide."]}}